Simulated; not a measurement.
{"formula": "BiAsO3", "space_group": "P2_1/c", "property": "electronic permittivity and Born charges", "method": {"name": "HSE06 perturbation theory, with the ions held, on the structure from r²SCAN+rVV10", "program": "dft", "known_error": "In our tests of HSE06 on 19 crystals without moments, the electronic permittivity was typically 2% from the measured one, and at worst 35% too low."}, "notes": ["The indices and the reflectance, at normal incidence, hold well below the gap and above the vibrations, and the polarisability is by Clausius and Mossotti's relation. A single permittivity is a mean over directions, and the single index and the reflectance follow from the mean electronic permittivity. The principal indices are listed lowest first, and the birefringence is their spread.", "Tensors have x along a and y in the plane of a and b, and a Born tensor is that of the atom at its site's listed position, with a row for each direction of the field. An element's sites are numbered in the structure's order.", "The structure's stability wasn't tested in HSE06.", "The values leave out spin–orbit coupling.", "The remaining notes are on the crystal's structure and ground state.", "Without spin–orbit coupling, a wide gap in r²SCAN+rVV10 of an oxide of Bi is typically within about 10% of the measured edge of absorption.", "With spin–orbit coupling a gap in r²SCAN+rVV10 is usually too narrow, so it needn't be nearer the real one than the gap without."], "caution": "Some of these results are doubtful; see the notes after them.", "structure": {"cell": {"a": 4.479, "b": 12.333, "c": 6.717, "beta": 126.4}, "sites": [["Bi", "4e", 0.195, 0.1465, 0.1725], ["As", "4e", 0.2698, 0.0793, 0.727], ["O", "4e", 0.0474, 0.5736, 0.6963], ["O", "4e", 0.0908, 0.1907, 0.5185], ["O", "4e", 0.3999, 0.6504, 0.494]], "relaxed_in": "r²SCAN+rVV10", "starting_structure": "a calculated one from the Alexandria database"}, "values": {"electronic_permittivity": 4.86, "refractive_index": 2.2, "principal_refractive_indices": [2.148, 2.23, 2.233], "birefringence": 0.084, "reflectance_below_the_gap": 0.141, "electronic_polarisability_Å3_per_formula_unit": 10.0, "electronic_permittivity_tensor": [[4.95, 0, -0.11], [0, 4.97, 0], [-0.11, 0, 4.65]], "born_charges_e": [{"site": "Bi", "mean": 4.46, "tensor": [[4.83, -0.04, -0.44], [-0.02, 4.63, 0.23], [-0.05, 0.29, 3.9]]}, {"site": "As", "mean": 2.8, "tensor": [[2.88, 0.68, 0.02], [0.4, 2.54, -0.55], [-0.64, -0.4, 2.98]]}, {"site": "O1", "mean": -2.44, "tensor": [[-3.23, -0.08, 0.94], [0.32, -1.85, 0.54], [0.71, 0.35, -2.23]]}, {"site": "O2", "mean": -2.45, "tensor": [[-1.39, 0.09, 0.47], [0.28, -3.79, -0.13], [0.37, 0.75, -2.18]]}, {"site": "O3", "mean": -2.37, "tensor": [[-3.1, 0.41, -0.99], [0.12, -1.54, 0.19], [-0.39, 0.52, -2.46]]}]}, "ground_state": {"method": "r²SCAN+rVV10", "program": "dft", "energy_above_hull_meV_per_atom": 0, "magnetic_order": "none"}, "notes_on_the_results": {"notes": ["Those differ slightly, which adds to the error of any difference between the runs, and can by itself fail a check.", "The field's k-mesh was a little too coarse. So HSE06's response is corrected by two thirds of the change that r²SCAN shows from that mesh to a converged one, since HSE06's electronic permittivity changed by about that share in our tests. Uncorrected, the mean electronic permittivity is 4.74.", "Light that passes straight through the layers has indices of 2.148 and 2.233, which differ by 0.084."]}, "run_times": {"this_property": ["HSE06 single point (20 atoms, 8 k-points): 12 s on 16 vCPUs (Intel Xeon).", "HSE06 DFPT permittivity and Born charges with their ground state (20 atoms, 8 k-points): 21 min on 16 vCPUs (Intel Xeon).", "r²SCAN DFPT permittivity and Born charges with their ground state (20 atoms, 8 k-points): 47 s on 16 vCPUs (Intel Xeon).", "r²SCAN DFPT permittivity and Born charges with their ground state (20 atoms, 30 k-points, further k-points of its own for the field's response): 19 s on 16 vCPUs (AMD EPYC).", "Together these used 5.8 vCPU-hours."]}}